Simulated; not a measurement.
{"formula": "TlCd3(CO3)4", "space_group": "R32", "property": "relaxed structure and formation energy", "method": {"name": "r²SCAN", "program": "dft", "known_error": "On oxides and halides in our tests, it missed measured formation enthalpies by 0.07 eV per atom and volumes by 1% on average. Its competing phases and elements may have used any of our builds. Put on one zero, their energies agreed within 0.13 meV per atom in nine of ten, but about one magnetic run in fifty ended in another state."}, "notes": ["A learned potential took the relaxation's first steps, and DFT finished it. No distortion of lower symmetry was looked for, except any that an order of spins or orbitals brings, so the crystal may be unstable against one.", "The values with spin–orbit coupling rest on a further run, with no atom moved and the spins started along c. All the others leave it out.", "The hull is built from a list of measured and predicted phases of these elements, in the same method. Most of those were relaxed by a learned potential and then loosely by DFT, which in a few left the potential's cell as it was.", "Without spin–orbit coupling, which lowers free atoms of Tl, Pb, Bi and Po, the cohesive energy is too high.", "A label such as C1 counts that element's sites, in the structure's order.", "The formation energy is relative to hcp Tl, hcp Cd, graphite and O₂ molecules.", "Our list of phases has no other structure of this formula, so none was compared.", "Its gap is called direct or indirect in the zone of the magnetic cell, which is twice as large as the crystal's primitive cell and folds its bands.", "The gap of an oxide of Zn, Cd, In or tetravalent Sn in r²SCAN is often half the real one.", "r²SCAN can choose the wrong magnetic order, or give one to a crystal that really has none."], "caution": "Some of these results are doubtful; see the notes after them.", "values": {"formation_energy_eV_per_atom": -1.388, "energy_above_hull_meV_per_atom": 47, "cohesive_energy_eV_per_atom": 4.88, "band_gap_eV": 0.38, "gap_is_direct": false, "least_direct_gap_eV": 0.45, "density_g_per_cm3": 5.26, "volume_Å3_per_atom": 12.35, "magnetic_order": "antiferromagnetic", "kind_of_order_is_decided_in_this_method": true, "net_moment_μB_per_formula_unit": 0.0, "formation_energy_with_spin_orbit_eV_per_atom": -1.379, "band_gap_with_spin_orbit_eV": 0.38, "dimensions_of_bonding": 3, "is_polar": false, "nearest_neighbours_Å": {"C–O": 1.28, "Cd–O": 2.25, "Tl–O": 2.52}, "neighbours": {"Tl": "6 O at 2.52 Å [TlO₆ trigonal prism]", "Cd": "6 O (2 at 2.25, 2 at 2.31 and 2 at 2.32 Å) [CdO₆ octahedron, angles 74 to 105°]", "C1 and C2": "3 O at 1.28 to 1.29 Å", "O1 and O2": "1 C at 1.28 to 1.29 Å and 2 Cd at 2.31 to 2.32 Å", "O3": "1 C at 1.29 Å, 1 Cd at 2.25 Å (C–O–Cd 130°) and 1 Tl at 2.52 Å"}, "shortest_distances_of_other_pairs_Å": {"Cd–Cd": 3.7}, "lowest_mixture_of_other_formulas": [{"formula": "CdCO3", "space_group": "R-3c", "share_of_atoms": 0.75, "formation_energy_eV_per_atom": -1.508, "structure_is_from": "the Materials Project"}, {"formula": "TlCO3", "space_group": "R-3", "share_of_atoms": 0.25, "formation_energy_eV_per_atom": -1.217, "structure_is_by_analogy": true}], "energy_above_that_mixture_meV_per_atom": 47}, "structure": {"cell": {"a": 10.08, "c": 8.42}, "sites": [["Tl", "3a", 0, 0, 0], ["Cd", "9d", 0.5289, 0, 0], ["C", "3b", 0, 0, 0.5], ["C", "9e", 0.4692, 0, 0.5], ["O", "9e", 0.596, 0, 0.5], ["O", "9e", 0.8724, 0, 0.5], ["O", "18f", 0.0081, 0.206, 0.8244]], "relaxed_in": "r²SCAN", "before_relaxation": {"source": "a calculated one from the Alexandria database", "space_group": "R32", "cell": {"a": 10.231, "c": 8.586}, "sites": [["Tl", "3a", 0, 0, 0], ["Cd", "9d", 0.5284, 0, 0], ["C", "3b", 0, 0, 0.5], ["C", "9e", 0.4697, 0, 0.5], ["O", "9e", 0.596, 0, 0.5], ["O", "9e", 0.873, 0, 0.5], ["O", "18f", 0.0091, 0.2069, 0.8246]]}}, "notes_on_the_results": {"notes": ["Through its 6 O, Tl shares corners with 6 Cd and 6 C. Through its 6 O, Cd shares edges with 2 Cd, and corners with 2 Tl and 6 C. Through its 3 O, C1 shares corners with 6 Cd. Through its 3 O, C2 shares corners with 2 Tl and 4 Cd.", "Spin–orbit coupling changes the gap by at most a third, and on average narrows the direct gaps by under a third of the least one, so the bands are taken not to be inverted by it. Its band edges weren't searched for again with spin–orbit coupling, so its gap with that may be too wide.", "By the formula's charges, its Tl has a partly filled s shell, so in the real crystal those ions may split into two valences, and have no moments. In our tests the lowest forms of BaBiO₃, SrBiO₃ and BiO₂ had two Bi sites and no moments."]}, "run_times": {"relaxation_and_ground_state": ["The learned potential PET-MAD, first guess at the structure, which DFT may not use (20 atoms): 15 s on 4 vCPUs (AMD EPYC).", "r²SCAN single point, 4 runs (20 atoms): from 24 s (112 k-points, spin-polarised, light settings) to 54 s (54 k-points, spin-polarised) on 4 vCPUs (Intel Xeon), summing to 2.3 min.", "r²SCAN single point, 6 runs (spin-polarised): from 11 s (40 atoms, 50 k-points, light settings) to 36 s (40 atoms, 80 k-points) on 16 vCPUs, summing to 2.3 min.", "r²SCAN relaxation (20 atoms, 160 k-points, spin-polarised, 6 steps): 16 s on 16 vCPUs (AMD EPYC).", "r²SCAN single point with band energies, 4 runs (40 atoms, spin-polarised): from 26 s (3×3×3 k-mesh, bands at 10 k-points) to 1.9 min (80 k-points, bands at 62 k-points) on 16 vCPUs (Intel Xeon), summing to 4.8 min.", "r²SCAN+SOC single point with band energies (40 atoms, 3×3×3 k-mesh, bands at 10 k-points): 76 s on 16 vCPUs (Intel Xeon).", "Together these used 2.5 vCPU-hours."]}}